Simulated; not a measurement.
{"subject": "A step of wet etching: the Si–N bond of Si(OH)₃–NHSiH₃, attacked in water by water, helped by NH₃, with 3 further water molecules", "context": "The cluster is a free molecule that stands for one site of silicon nitride, with no lattice to hold it. The etchant is met in ammonia and the SC-1 clean. Clusters and etchants are crossed systematically, so this needn't be a workable etch, and one step's rate isn't a film's etch rate.", "cluster_smiles": "O[Si:1](O)(O)[NH:2][SiH3]", "etchant_smiles": "[OH2:3].N", "numbered_atoms": "1 is the centre, 2 leaves it, and 3 or an atom like it attacks. Protons on N, O, S and halogens are free to move, so the names are of the starting forms.", "total_charge": 0, "method": {"search": "A learned potential (OrbMol-v2), with a correction for the solvent that we fitted to DFT, searched at random for the complexes, intermediates and saddles, with protons passing directly or by way of the other molecules. It kept only paths on which the named etchant breaks the named bond, though a water may bind the centre too, and which leave the cluster's other bonds whole. So an attack by another of the molecules, on another bond or on a capping group may be faster. Most of that search ran on a quicker network that we taught to copy the potential, which then refined the lowest. All structures are closed shells, so no path by way of radicals, or of the solid's own electrons and holes, was searched.", "structures_and_vibrations": "B3LYP-D4 in PySCF, in a C-PCM continuum of water with SMD's radii (but at least 2 Å for metals), then converged the lowest candidates, followed each saddle downhill to both its ends by relaxations in short steps, and gave the vibrations, by differences of its forces. Its basis is def2-SVP on H to F, and def2-TZVP on heavier atoms without the main groups' f functions, with diffuse functions on N, chalcogens and halogens. Every structure, vibration and energy here is from DFT or beyond. ", "energies": "Final energies are single points by PySCF, in the def2-TZVPD basis with density fitting, in SMD's continuum of water at 25 °C, with SMD18's radii for Br and I and at least 2 Å for each metal. Elements past Kr have def2's scalar-relativistic core potentials, and there is no other relativity, no spin–orbit coupling and no counterpoise correction. The second continuum is C-PCM, with 1.2 times the van der Waals radii (1.32 Å for H, and at least 2.4 Å for metals) and no surface tensions. The values in a vacuum are on the same structures. There most ions with two or more negative charges don't bind their last electrons, which only the basis holds in. CCSD(T) is a composite estimate of its basis limit in a vacuum, with ωB97M-V's solvation energy added: Hartree–Fock in quadruple zeta, MP2's correlation extrapolated from triple and quadruple zeta (both by PySCF), and Psi4's DLPNO-CCSD(T) less its local MP2 in triple zeta, with its normal cut-offs, but for a tight one on pairs and looser ones on triples. The bases are jun-cc-pV(n+d)Z for H, B to F and Al to Cl, cc-pwCVnZ for the d block, and aug-cc-pwCVnZ less its highest diffuse shell for the heavier p block, with core potentials from Cu on. The d block's outer cores and the heavier p block's d shells are correlated, and other cores are frozen. On 14 small reactions of ours, the local approximation was 0.014 eV (0.6% of their mean size) from canonical CCSD(T) on average, and at most 0.04 eV (3%), and bound every complex a little too weakly.", "charges_and_bond_orders": "Charges, Wiberg's bond orders (both in intrinsic atomic orbitals) and frontier levels are ωB97M-V's in SMD. Atoms are numbered by their lines in that point's own structure, and angles are in degrees.", "free_energies": "A free energy adds to each method's energy the zero-point and thermal terms of a rigid rotor and harmonic oscillator, with Grimme's free-rotor entropy for soft modes, at 1 mol/L. Each state is the lowest arrangement that was found for it, with no symmetry number or entropy of conformers, so values are for one bond. Changes of conformer and of hydrogen bonds, the moves of protons away from an intermediate's centre or within the reactants' and products' complexes, and a metal's uptake of water are all taken to be fast.", "barriers_and_rates": "The barrier is the largest rise in free energy along the path, from the separate reactants, their complex, or any intermediate that is reached before that rise's top. B3LYP-D4, with estimated thermal terms, judges which minima off the path are so reached. But where such a minimum seemed deep enough to raise the barrier, and its way in lay within about 30 kJ/mol of that top, ωB97M-V at 25 °C settles it for all methods. Every method's barrier is along the path that is lowest by ωB97M-V, which needn't be its own lowest. Rates are Eyring's, with no tunnelling or recrossing. The continuum is that of pure water at 25 °C at every temperature, which is a rough stand-in for a hot or concentrated bath, and its own entropy is counted in the energy. Bringing molecules together costs a gas's entropy here, so a barrier from the separate reactants probably grows too fast with temperature, by roughly 15 kJ/mol in 100 K, and these rates give no reliable activation energy."}, "known_errors": "These calculations missed their check against measurements, in every method. On 31 measured rates of molecules in water, ωB97M-V's barriers are 13 kJ/mol (17%) off on average, which is over a hundredfold in rate. It orders 49 of 53 clearly different pairs of molecules' rates rightly, but its differences are about as far off as the measured ones are large. Against 19 etch rates of Si, Ge and their compounds, each taken as one site's barrier, it's 27 kJ/mol (30%) off, and orders only 16 of 21 clear pairs rightly, so it doesn't predict selectivities. Its 22 activation energies are 30 kJ/mol (51%) too low on average. No molecule tested an oxidation, fluoride's attack on Si, or any bond of Si or Ge but Si–O, and nothing tested HfO₂, ZrO₂, a low-k film or any III–V compound but AlN. For Si–N bonds, ωB97M-V's barriers are 38 kJ/mol (40%) too low on average against six etch rates of silicon nitride, and they wrongly make it faster than silica in dilute HF. Water's own path also runs in such a bath, so a barrier above water's doesn't mean that this etchant slows the step. In our own tests, three new searches in place of the one, with an earlier and less thorough way of following them up, moved 102 barriers by 4 kJ/mol (6%) on average, 13 of them by over 10, and by at most 26. Converging and vibrating the structures again in a triple-zeta basis on every atom moved 21 smaller cases' barriers by 1.2 kJ/mol (1.4%) on average, and by at most 4. The forces leave out the grid's response. Adding it, on a finer grid, moved 34 structures' free energies by 0.3 kJ/mol on average (0.4% of a typical barrier), and by at most 3.", "separate_reactants": {"about": "The zero of every level is the cluster alone at 1 mol/L, and the etchant together with its waters at 1 mol/L, each in the continuum.", "cluster": {"centre": "Si2", "centre's_charge": 1.91, "centre's_neighbours": [{"atoms": "Si2–N5", "group": "NH(Si), which leaves", "length_ang": 1.702, "bond_order": 0.78, "charge": -1.22, "hydrogen_bonds_accepted": 0}, {"atoms": "Si2–O1", "group": "OH", "length_ang": 1.643, "bond_order": 0.74, "charge": -0.91, "hydrogen_bonds_accepted": 0, "angle_from_the_leaving_atom": 114}, {"atoms": "Si2–O3", "group": "OH", "length_ang": 1.643, "bond_order": 0.74, "charge": -0.91, "hydrogen_bonds_accepted": 0, "angle_from_the_leaving_atom": 103}, {"atoms": "Si2–O4", "group": "OH", "length_ang": 1.643, "bond_order": 0.74, "charge": -0.91, "hydrogen_bonds_accepted": 0, "angle_from_the_leaving_atom": 115}], "highest_filled_eV": -9.897, "lowest_empty_eV": 0.642}, "etchant_with_its_waters": {"molecules": "NH₃ + 4 H₂O", "highest_filled_eV": -10.638, "imaginary_modes_counted_as_real_per_cm": ["34i"]}}, "mechanism": "associative: the centre takes a new group, and the bond breaks afterwards", "lowest_path_found": [{"point": "the reactants' complex", "molecules": "Si₂H₆NO₃⁻ + NH₄⁺ + 4 H₂O", "free_energy_at_25_C_kJ_per_mol": {"ωB97M-V": 26.2, "PBE0-D3(BJ)": 16.2, "r²SCAN-D4": 12.8, "LC-ωPBE-D3(BJ)": 24.9, "ωB97M-V in C-PCM": 32.1}, "energy_without_thermal_terms_by_ωB97M-V_kJ_per_mol": -50.0, "centre": "Si2", "centre's_charge": 1.83, "centre's_neighbours": [{"atoms": "Si2–N5", "group": "NH(Si), which leaves", "length_ang": 1.75, "bond_order": 0.68, "charge": -1.19, "hydrogen_bonds_accepted": 1}, {"atoms": "Si2–O1", "group": "O", "length_ang": 1.591, "bond_order": 0.94, "charge": -1.09, "hydrogen_bonds_accepted": 2, "angle_from_the_leaving_atom": 109}, {"atoms": "Si2–O3", "group": "OH", "length_ang": 1.653, "bond_order": 0.73, "charge": -0.95, "hydrogen_bonds_accepted": 0, "angle_from_the_leaving_atom": 109}, {"atoms": "Si2–O4", "group": "OH", "length_ang": 1.666, "bond_order": 0.7, "charge": -0.93, "hydrogen_bonds_accepted": 0, "angle_from_the_leaving_atom": 105}]}, {"point": "saddle 1", "what": "Between the two ends of its descents, Si2–O9 forms.", "unstable_mode_per_cm": "111i", "that_mode_mostly_changes": ["Si2–O9"], "free_energy_at_25_C_kJ_per_mol": {"ωB97M-V": 57.2, "PBE0-D3(BJ)": 60.3, "r²SCAN-D4": 55.6, "LC-ωPBE-D3(BJ)": 61.7, "ωB97M-V in C-PCM": 55.1}, "energy_without_thermal_terms_by_ωB97M-V_kJ_per_mol": -13.0, "centre": "Si2", "centre's_charge": 1.85, "centre's_neighbours": [{"atoms": "Si2–N5", "group": "NH(Si), which leaves", "length_ang": 1.718, "bond_order": 0.77, "charge": -1.19, "hydrogen_bonds_accepted": 0}, {"atoms": "Si2–O1", "group": "OH", "length_ang": 1.684, "bond_order": 0.66, "charge": -0.88, "hydrogen_bonds_accepted": 1, "angle_from_the_leaving_atom": 119}, {"atoms": "Si2–O3", "group": "OH", "length_ang": 1.695, "bond_order": 0.66, "charge": -0.94, "hydrogen_bonds_accepted": 0, "angle_from_the_leaving_atom": 97}, {"atoms": "Si2–O4", "group": "OH", "length_ang": 1.651, "bond_order": 0.75, "charge": -0.93, "hydrogen_bonds_accepted": 0, "angle_from_the_leaving_atom": 122}, {"atoms": "Si2–O9", "group": "OH₂", "length_ang": 2.254, "bond_order": 0.21, "charge": -0.74, "hydrogen_bonds_accepted": 0, "angle_from_the_leaving_atom": 80}], "other_imaginary_modes_counted_as_real_per_cm": ["21i"]}, {"point": "intermediate 1", "what": "an adduct", "molecules": "Si₂H₉NO₄ + NH₃ + 3 H₂O", "free_energy_at_25_C_kJ_per_mol": {"ωB97M-V": 55.0, "PBE0-D3(BJ)": 54.4, "r²SCAN-D4": 48.1, "LC-ωPBE-D3(BJ)": 55.4, "ωB97M-V in C-PCM": 58.5}, "energy_without_thermal_terms_by_ωB97M-V_kJ_per_mol": -19.0, "centre": "Si2", "centre's_charge": 1.83, "centre's_neighbours": [{"atoms": "Si2–N5", "group": "NH(Si), which leaves", "length_ang": 1.745, "bond_order": 0.72, "charge": -1.17, "hydrogen_bonds_accepted": 1}, {"atoms": "Si2–O1", "group": "OH", "length_ang": 1.672, "bond_order": 0.71, "charge": -0.92, "hydrogen_bonds_accepted": 0, "angle_from_the_leaving_atom": 122}, {"atoms": "Si2–O3", "group": "OH", "length_ang": 1.685, "bond_order": 0.67, "charge": -0.88, "hydrogen_bonds_accepted": 1, "angle_from_the_leaving_atom": 121}, {"atoms": "Si2–O4", "group": "OH", "length_ang": 1.706, "bond_order": 0.62, "charge": -0.93, "hydrogen_bonds_accepted": 0, "angle_from_the_leaving_atom": 92}, {"atoms": "Si2–O7", "group": "OH₂", "length_ang": 2.023, "bond_order": 0.34, "charge": -0.75, "hydrogen_bonds_accepted": 0, "angle_from_the_leaving_atom": 87}]}, {"point": "saddle 2", "what": "Between the two ends of its descents, H27 moves from O9 to N8.", "unstable_mode_per_cm": "562i", "that_mode_mostly_changes": ["N8–H27", "O9–H27"], "free_energy_at_25_C_kJ_per_mol": {"ωB97M-V": 52.5, "PBE0-D3(BJ)": 49.6, "r²SCAN-D4": 40.9, "LC-ωPBE-D3(BJ)": 50.7, "ωB97M-V in C-PCM": 56.3}, "energy_without_thermal_terms_by_ωB97M-V_kJ_per_mol": -14.3, "note": "By ωB97M-V, with the thermal terms, it lies under a neighbouring minimum, and so is no barrier from that side.", "centre": "Si2", "centre's_charge": 1.83, "centre's_neighbours": [{"atoms": "Si2–N5", "group": "NH(Si), which leaves", "length_ang": 1.738, "bond_order": 0.74, "charge": -1.19, "hydrogen_bonds_accepted": 0}, {"atoms": "Si2–O1", "group": "OH", "length_ang": 1.698, "bond_order": 0.65, "charge": -0.88, "hydrogen_bonds_accepted": 1, "angle_from_the_leaving_atom": 121}, {"atoms": "Si2–O3", "group": "OH", "length_ang": 1.756, "bond_order": 0.58, "charge": -0.94, "hydrogen_bonds_accepted": 0, "angle_from_the_leaving_atom": 94}, {"atoms": "Si2–O4", "group": "OH", "length_ang": 1.696, "bond_order": 0.67, "charge": -0.88, "hydrogen_bonds_accepted": 1, "angle_from_the_leaving_atom": 121}, {"atoms": "Si2–O9", "group": "OH₂", "length_ang": 1.858, "bond_order": 0.44, "charge": -0.77, "hydrogen_bonds_accepted": 0, "angle_from_the_leaving_atom": 88}], "other_changing_bonds": [{"atoms": "N8–H27", "length_ang": 1.357, "bond_order": 0.38}, {"atoms": "O9–H27", "length_ang": 1.157, "bond_order": 0.48}]}, {"point": "intermediate 2", "what": "an adduct", "molecules": "Si₂H₈NO₄⁻ + NH₄⁺ + 3 H₂O", "free_energy_at_25_C_kJ_per_mol": {"ωB97M-V": 43.5, "PBE0-D3(BJ)": 42.1, "r²SCAN-D4": 35.3, "LC-ωPBE-D3(BJ)": 42.0, "ωB97M-V in C-PCM": 46.9}, "energy_without_thermal_terms_by_ωB97M-V_kJ_per_mol": -41.1, "centre": "Si2", "centre's_charge": 1.81, "centre's_neighbours": [{"atoms": "Si2–N5", "group": "NH(Si), which leaves", "length_ang": 1.742, "bond_order": 0.73, "charge": -1.19, "hydrogen_bonds_accepted": 0}, {"atoms": "Si2–O1", "group": "OH", "length_ang": 1.699, "bond_order": 0.68, "charge": -0.93, "hydrogen_bonds_accepted": 0, "angle_from_the_leaving_atom": 123}, {"atoms": "Si2–O3", "group": "OH", "length_ang": 1.798, "bond_order": 0.51, "charge": -0.89, "hydrogen_bonds_accepted": 1, "angle_from_the_leaving_atom": 88}, {"atoms": "Si2–O4", "group": "OH", "length_ang": 1.787, "bond_order": 0.54, "charge": -0.91, "hydrogen_bonds_accepted": 1, "angle_from_the_leaving_atom": 90}, {"atoms": "Si2–O10", "group": "OH", "length_ang": 1.714, "bond_order": 0.64, "charge": -0.89, "hydrogen_bonds_accepted": 1, "angle_from_the_leaving_atom": 122}]}, {"point": "saddle 3", "what": "Between the two ends of its descents, H23 moves from N8 to N5.", "unstable_mode_per_cm": "930i", "that_mode_mostly_changes": ["N5–H23", "N8–H23"], "free_energy_at_25_C_kJ_per_mol": {"ωB97M-V": 59.1, "PBE0-D3(BJ)": 53.7, "r²SCAN-D4": 45.4, "LC-ωPBE-D3(BJ)": 53.6, "ωB97M-V in C-PCM": 68.6}, "energy_without_thermal_terms_by_ωB97M-V_kJ_per_mol": -11.0, "centre": "Si2", "centre's_charge": 1.83, "centre's_neighbours": [{"atoms": "Si2–N5", "group": "NH(Si), which leaves", "length_ang": 1.884, "bond_order": 0.51, "charge": -1.08, "hydrogen_bonds_accepted": 1}, {"atoms": "Si2–O1", "group": "OH", "length_ang": 1.765, "bond_order": 0.6, "charge": -0.96, "hydrogen_bonds_accepted": 0, "angle_from_the_leaving_atom": 178}, {"atoms": "Si2–O3", "group": "OH", "length_ang": 1.7, "bond_order": 0.65, "charge": -0.88, "hydrogen_bonds_accepted": 1, "angle_from_the_leaving_atom": 90}, {"atoms": "Si2–O4", "group": "OH", "length_ang": 1.695, "bond_order": 0.67, "charge": -0.92, "hydrogen_bonds_accepted": 0, "angle_from_the_leaving_atom": 86}, {"atoms": "Si2–O10", "group": "OH", "length_ang": 1.701, "bond_order": 0.66, "charge": -0.89, "hydrogen_bonds_accepted": 1, "angle_from_the_leaving_atom": 88}], "other_changing_bonds": [{"atoms": "N5–H23", "length_ang": 1.376, "bond_order": 0.36}, {"atoms": "N8–H23", "length_ang": 1.237, "bond_order": 0.5}]}, {"point": "intermediate 3", "what": "an adduct", "molecules": "Si₂H₉NO₄ + NH₃ + 3 H₂O", "free_energy_at_25_C_kJ_per_mol": {"ωB97M-V": 30.7, "PBE0-D3(BJ)": 32.9, "r²SCAN-D4": 26.6, "LC-ωPBE-D3(BJ)": 30.5, "ωB97M-V in C-PCM": 36.8}, "energy_without_thermal_terms_by_ωB97M-V_kJ_per_mol": -45.1, "centre": "Si2", "centre's_charge": 1.85, "centre's_neighbours": [{"atoms": "Si2–N5", "group": "NH₂(Si), which leaves", "length_ang": 2.046, "bond_order": 0.37, "charge": -0.93, "hydrogen_bonds_accepted": 0}, {"atoms": "Si2–O1", "group": "OH", "length_ang": 1.728, "bond_order": 0.63, "charge": -0.95, "hydrogen_bonds_accepted": 0, "angle_from_the_leaving_atom": 175}, {"atoms": "Si2–O3", "group": "OH", "length_ang": 1.663, "bond_order": 0.72, "charge": -0.91, "hydrogen_bonds_accepted": 1, "angle_from_the_leaving_atom": 85}, {"atoms": "Si2–O4", "group": "OH", "length_ang": 1.687, "bond_order": 0.67, "charge": -0.89, "hydrogen_bonds_accepted": 1, "angle_from_the_leaving_atom": 84}, {"atoms": "Si2–O11", "group": "OH", "length_ang": 1.677, "bond_order": 0.69, "charge": -0.91, "hydrogen_bonds_accepted": 0, "angle_from_the_leaving_atom": 83}]}, {"point": "saddle 4", "what": "Between the two ends of its descents, Si2–N5 breaks.", "unstable_mode_per_cm": "152i", "that_mode_mostly_changes": ["Si2–N5"], "free_energy_at_25_C_kJ_per_mol": {"ωB97M-V": 30.4, "PBE0-D3(BJ)": 33.4, "r²SCAN-D4": 25.3, "LC-ωPBE-D3(BJ)": 33.8, "ωB97M-V in C-PCM": 35.4}, "energy_without_thermal_terms_by_ωB97M-V_kJ_per_mol": -39.2, "note": "By ωB97M-V, with the thermal terms, it lies under a neighbouring minimum, and so is no barrier from that side.", "centre": "Si2", "centre's_charge": 1.87, "centre's_neighbours": [{"atoms": "Si2–N5", "group": "NH₂(Si), which leaves", "length_ang": 2.344, "bond_order": 0.23, "charge": -0.96, "hydrogen_bonds_accepted": 0}, {"atoms": "Si2–O1", "group": "OH", "length_ang": 1.673, "bond_order": 0.69, "charge": -0.91, "hydrogen_bonds_accepted": 0, "angle_from_the_leaving_atom": 78}, {"atoms": "Si2–O3", "group": "OH", "length_ang": 1.648, "bond_order": 0.72, "charge": -0.92, "hydrogen_bonds_accepted": 1, "angle_from_the_leaving_atom": 81}, {"atoms": "Si2–O4", "group": "OH", "length_ang": 1.701, "bond_order": 0.65, "charge": -0.95, "hydrogen_bonds_accepted": 0, "angle_from_the_leaving_atom": 176}, {"atoms": "Si2–O11", "group": "OH", "length_ang": 1.646, "bond_order": 0.76, "charge": -0.94, "hydrogen_bonds_accepted": 0, "angle_from_the_leaving_atom": 85}]}, {"point": "the products' complex", "molecules": "SiH₃O₄⁻ + SiH₅N + NH₄⁺ + 3 H₂O", "free_energy_at_25_C_kJ_per_mol": {"ωB97M-V": -11.9, "PBE0-D3(BJ)": -20.8, "r²SCAN-D4": -28.5, "LC-ωPBE-D3(BJ)": -14.9, "ωB97M-V in C-PCM": -5.7}, "energy_without_thermal_terms_by_ωB97M-V_kJ_per_mol": -74.1, "centre": "Si2", "centre's_charge": 1.88, "centre's_neighbours": [{"atoms": "Si2–N5", "group": "NH₂(Si), which leaves", "length_ang": 3.711, "bond_order": 0, "charge": -1.01, "hydrogen_bonds_accepted": 1}, {"atoms": "Si2–O1", "group": "O", "length_ang": 1.599, "bond_order": 0.88, "charge": -1.04, "hydrogen_bonds_accepted": 3}, {"atoms": "Si2–O3", "group": "OH", "length_ang": 1.649, "bond_order": 0.74, "charge": -0.96, "hydrogen_bonds_accepted": 0}, {"atoms": "Si2–O4", "group": "OH", "length_ang": 1.663, "bond_order": 0.69, "charge": -0.93, "hydrogen_bonds_accepted": 0}, {"atoms": "Si2–O11", "group": "OH", "length_ang": 1.647, "bond_order": 0.74, "charge": -0.95, "hydrogen_bonds_accepted": 0}], "imaginary_modes_counted_as_real_per_cm": ["62i"]}], "barrier": {"at_25_C_kJ_per_mol": {"ωB97M-V": 59.1, "PBE0-D3(BJ)": 60.3, "r²SCAN-D4": 55.6, "LC-ωPBE-D3(BJ)": 61.7, "ωB97M-V in C-PCM": 68.6}, "range_over_the_methods_kJ_per_mol": 13.0, "that_range_as_percent_of_ωB97M-V's_barrier": 22, "by_ωB97M-V_it_runs": "from the separate reactants to saddle 3", "its_parts_by_ωB97M-V_kJ_per_mol": {"energy_in_a_vacuum": -11.1, "the_continuum": 0.1, "zero_point_energy": 10.4, "thermal_enthalpy": -4.9, "minus_T_times_entropy": 64.6}, "the_same_rise_by_the_structures'_B3LYP-D4_kJ_per_mol": 68.1}, "rates": [{"celsius": 25, "barrier_by_ωB97M-V_kJ_per_mol": 59.1, "log10_of_the_rate_per_second_with_1_mol_per_L_of_etchant": {"ωB97M-V": 2.4, "PBE0-D3(BJ)": 2.2, "r²SCAN-D4": 3.1, "LC-ωPBE-D3(BJ)": 2.0, "ωB97M-V in C-PCM": 0.8}, "log10_of_the_dilute_rate_constant_from_the_separate_reactants_by_ωB97M-V_L_per_mol_s": 2.4}, {"celsius": 80, "barrier_by_ωB97M-V_kJ_per_mol": 71.1, "log10_of_the_rate_per_second_with_1_mol_per_L_of_etchant": {"ωB97M-V": 2.3, "PBE0-D3(BJ)": 2.3, "r²SCAN-D4": 3.0, "LC-ωPBE-D3(BJ)": 2.1, "ωB97M-V in C-PCM": 0.9}}], "net_reaction": {"about": "That bond's reaction with the neutral reagent, between separate molecules in the continuum with no explicit water, each at 1 mol/L but for water, which is pure. Against eight measured equilibria, ωB97M-V's net reactions are 28 kJ/mol (109%) too favourable for the four in which HF replaces a borate's OH, and 6 (47%) off on average for the rest.", "smiles": "O + O[Si](O)(O)N[SiH3] >> N[SiH3] + O[Si](O)(O)O", "free_energy_at_25_C_kJ_per_mol": {"ωB97M-V": -37.4, "PBE0-D3(BJ)": -35.2, "r²SCAN-D4": -40.4, "LC-ωPBE-D3(BJ)": -33.6, "CCSD(T)": -36.3, "ωB97M-V in C-PCM": -41.5}, "energy_without_thermal_terms_by_ωB97M-V_kJ_per_mol": -22.4}, "other_saddles_or_held_points": {"about": "These are the structures' own B3LYP-D4 energies, with no thermal terms, above the reactants' complex. None is on the paths above.", "list": [{"between": ["intermediate 3", "an adduct"], "is_a_saddle": true, "energy_kJ_per_mol": 43.2, "changing_bonds_ang": ["O–H 1.25", "N–H 1.25"]}, {"between": ["an adduct", "an adduct"], "is_a_saddle": true, "energy_kJ_per_mol": 73.4, "changing_bonds_ang": ["O–H 1.11", "N–H 1.44"]}, {"between": ["the reactants' complex", "an adduct"], "is_a_saddle": true, "energy_kJ_per_mol": 81.9, "changing_bonds_ang": ["Si–O 2.31", "O–H 1.02"]}, {"between": ["the reactants' complex", "the products' complex"], "is_a_saddle": true, "energy_kJ_per_mol": 83.1, "changing_bonds_ang": ["Si–N 1.94", "Si–O 2.24", "O–H 1.02"]}, {"between": ["the reactants' complex", "an adduct"], "is_a_saddle": true, "energy_kJ_per_mol": 84.0, "changing_bonds_ang": ["Si–O 2.25"]}]}, "starts_in_the_search": 10112, "series": ["Si–NHSiH₃, with NH₂ or OH on the centre, in which what changes is the number of OH groups on the centre", "Si–NHSiH₃, with OH or F on the centre, in which what changes is the number of F groups on the centre", "Si(OH)–NHSiH₃, with OH or NHSiH₃ on the centre, in which what changes is the number of NHSiH₃ groups on the centre", "Si(OH)₃ bound to N, in which what changes is the group that leaves", "Si(OH)₃ bound to SiH₃ through a bridge, in which what changes is the bridge", "Si(OH)₃–NHSiH₃ with each etchant"], "structures_ang": {"the separate cluster": ["O 0.000 -0.064 -2.437", "Si -0.489 0.270 -0.905", "O 0.130 1.678 -0.326", "O -2.114 0.338 -1.137", "N 0.019 -0.865 0.258", "Si 0.918 -0.615 1.723", "H 0.947 -0.204 -2.588", "H -0.049 2.507 -0.793", "H -2.675 0.465 -0.358", "H -0.240 -1.836 0.075", "H 2.266 -0.049 1.460", "H 1.068 -1.937 2.377", "H 0.219 0.311 2.650"], "the reactants' complex": ["O 0.240 -1.382 -0.521", "Si 1.392 -0.423 -1.054", "O 0.860 0.824 -2.000", "O 2.539 -1.183 -1.992", "N 2.270 0.242 0.305", "Si 2.752 -0.659 1.717", "O -3.197 0.318 -0.699", "N -1.344 -0.456 1.405", "O -1.196 2.245 -0.884", "O -1.892 -1.635 -2.033", "O 0.262 1.975 1.490", "H -0.685 -0.885 0.665", "H 0.092 1.343 -1.649", "H 2.231 -1.585 -2.818", "H 2.965 0.943 0.030", "H 3.559 -1.869 1.405", "H 3.563 0.234 2.581", "H 1.547 -1.101 2.459", "H -2.838 -0.425 -1.253", "H -4.109 0.462 -0.993", "H -0.903 0.406 1.764", "H -1.519 -1.108 2.173", "H -2.231 -0.207 0.938", "H -1.954 1.622 -0.810", "H -0.790 2.270 0.010", "H -2.235 -2.532 -1.910", "H -1.050 -1.588 -1.474", "H 1.029 1.482 1.106", "H 0.642 2.672 2.044"], "saddle 1": ["O -1.075 1.359 -0.659", "Si -1.206 -0.126 -1.441", "O -2.585 0.152 -2.386", "O -1.800 -1.325 -0.472", "N -0.139 -0.469 -2.742", "Si 1.523 -0.934 -2.796", "O -0.179 -2.216 1.586", "N 2.024 1.675 0.706", "O 0.713 -0.450 -0.306", "O -1.209 1.689 2.060", "O -0.724 -0.509 3.598", "H -1.695 2.016 -1.010", "H -3.419 0.199 -1.900", "H -1.263 -1.688 0.264", "H -0.596 -0.441 -3.653", "H 2.484 0.097 -2.329", "H 1.806 -1.137 -4.248", "H 1.843 -2.222 -2.129", "H 0.048 -0.314 4.151", "H -0.359 -1.683 2.405", "H 1.670 1.930 1.631", "H 1.900 2.497 0.110", "H 3.032 1.532 0.804", "H 0.652 -1.122 0.404", "H -0.053 -3.135 1.864", "H -0.600 2.416 2.260", "H 1.195 0.357 0.086", "H -0.868 0.310 3.056", "H -1.121 1.544 1.086"], "intermediate 1": ["O -1.690 1.502 1.475", "Si -1.103 0.601 0.195", "O -0.972 1.412 -1.276", "O -2.591 -0.142 -0.187", "N -0.336 -0.947 0.442", "Si -1.179 -2.449 0.684", "O 0.687 1.443 0.620", "N 1.532 0.906 3.069", "O 1.078 -1.329 -2.120", "O 2.522 0.835 -1.262", "O -0.873 -0.010 -3.618", "H 3.384 0.540 -0.931", "H -0.250 2.052 -1.349", "H -3.331 0.457 -0.349", "H 0.591 -0.929 0.864", "H -2.220 -2.401 1.742", "H -0.150 -3.436 1.109", "H -1.804 -2.952 -0.563", "H 1.048 1.240 1.571", "H 1.416 1.224 -0.023", "H 1.999 1.692 3.526", "H 2.185 0.119 3.094", "H 0.739 0.649 3.663", "H 0.438 -0.964 -2.773", "H 0.575 -1.296 -1.275", "H -1.084 2.158 1.848", "H 2.098 0.026 -1.648", "H -1.688 -0.523 -3.731", "H -1.018 0.524 -2.799"], "saddle 2": ["O -1.169 0.919 0.014", "Si -0.651 -0.446 -0.852", "O -1.987 -0.236 -1.972", "O -1.168 -1.965 -0.302", "N 0.559 -0.305 -2.091", "Si 0.327 0.236 -3.710", "O -1.363 -2.736 2.365", "N 2.281 1.381 0.425", "O 0.732 -0.598 0.379", "O -0.502 1.896 2.447", "O 0.273 -0.598 3.159", "H -1.973 1.311 -0.356", "H -2.132 -0.960 -2.596", "H -2.008 -2.242 -0.695", "H 1.528 -0.480 -1.829", "H -0.271 1.595 -3.806", "H -0.523 -0.671 -4.529", "H 1.669 0.289 -4.352", "H 0.008 0.352 3.055", "H -0.818 -2.042 2.789", "H 2.605 1.582 1.375", "H 1.800 2.217 0.084", "H 3.109 1.243 -0.159", "H 0.487 -0.745 1.321", "H -1.300 -2.506 1.410", "H -1.318 2.215 2.862", "H 1.452 0.308 0.401", "H 1.125 -0.593 3.620", "H -0.773 1.580 1.546"], "intermediate 2": ["O -3.154 -0.412 -0.677", "Si -1.545 -0.235 -0.160", "O -1.018 -0.361 -1.874", "O -2.016 -0.079 1.556", "N -0.750 1.314 -0.082", "Si -0.237 2.257 -1.426", "O 1.329 -1.259 1.977", "N 2.754 -0.151 -0.148", "O 1.463 -1.105 -2.448", "O -0.726 -1.690 0.225", "O -0.135 0.712 3.300", "H -3.790 -0.335 0.047", "H -1.719 -0.608 -2.491", "H -2.354 -0.905 1.930", "H -0.744 1.789 0.817", "H 0.127 3.599 -0.881", "H 0.974 1.752 -2.123", "H -1.281 2.490 -2.459", "H 0.570 -1.503 1.390", "H 0.944 -0.562 2.558", "H 2.260 -0.529 0.703", "H 3.738 -0.435 -0.131", "H 2.293 -0.522 -1.018", "H 0.509 -0.848 -2.285", "H 1.462 -2.073 -2.487", "H -0.342 -2.111 -0.557", "H 2.707 0.873 -0.145", "H -0.439 0.495 4.193", "H -0.883 0.443 2.695"], "saddle 3": ["O 1.642 2.228 -1.877", "Si 0.914 0.861 -1.029", "O -0.588 1.282 -1.706", "O 1.939 -0.274 -1.760", "N 0.105 -0.604 -0.165", "Si -0.394 -2.002 -1.091", "O -0.322 1.256 2.767", "N 1.836 -1.354 1.644", "O -3.064 0.779 -0.750", "O 1.301 1.477 0.508", "O -2.657 -0.017 1.837", "H 2.592 2.337 -1.737", "H -0.548 2.078 -2.256", "H 2.523 0.103 -2.433", "H -0.672 -0.277 0.415", "H -1.583 -2.604 -0.432", "H -0.754 -1.692 -2.496", "H 0.692 -3.014 -1.096", "H -1.130 0.800 2.442", "H 0.253 1.333 1.972", "H 1.636 -0.853 2.514", "H 1.801 -2.359 1.835", "H 1.018 -1.018 0.779", "H -3.443 0.084 -1.309", "H -2.162 0.952 -1.127", "H 1.694 2.360 0.476", "H 2.788 -1.116 1.352", "H -2.838 0.234 0.895", "H -2.582 -0.983 1.827"], "intermediate 3": ["O -1.106 -1.742 -1.986", "Si -0.869 -0.834 -0.536", "O -0.310 0.576 -1.218", "O 0.288 -1.856 0.145", "N -0.728 0.170 1.241", "Si -1.457 -0.590 2.694", "O 2.360 1.288 2.154", "N -0.154 0.861 -3.901", "O 2.141 -1.509 2.205", "O 1.699 2.153 -0.349", "O -2.476 -0.995 -0.086", "H -0.351 -1.770 -2.590", "H 0.602 0.310 -4.315", "H 0.483 -2.633 -0.400", "H -1.168 1.082 1.075", "H -2.860 -0.138 2.782", "H -0.704 -0.122 3.881", "H -1.365 -2.057 2.590", "H 1.794 1.757 2.785", "H 2.122 1.658 1.265", "H -0.272 0.633 -2.231", "H 0.025 1.837 -4.153", "H -1.013 0.587 -4.384", "H 1.515 -1.677 1.469", "H 2.238 -0.532 2.215", "H 0.939 1.592 -0.660", "H 1.368 3.063 -0.371", "H 0.262 0.387 1.404", "H -3.003 -1.498 -0.723"], "saddle 4": ["O -2.681 -0.334 0.440", "Si -1.106 -0.449 0.995", "O -0.136 0.875 0.853", "O -1.394 -0.339 2.667", "N -0.805 -0.481 -1.330", "Si -1.655 0.811 -2.181", "O 2.800 -1.182 -1.770", "N 0.543 2.341 2.993", "O 1.001 -3.107 -1.048", "O 2.055 1.201 -0.671", "O -0.417 -1.944 0.969", "H -3.316 -0.175 1.154", "H 1.135 3.132 2.725", "H -1.800 -1.120 3.068", "H -1.128 -1.403 -1.638", "H -1.715 2.030 -1.349", "H -0.945 1.148 -3.444", "H -3.016 0.336 -2.511", "H 3.693 -1.372 -1.445", "H 2.556 -0.309 -1.365", "H -0.265 2.733 3.482", "H 0.085 1.398 1.703", "H 1.070 1.802 3.685", "H 0.503 -3.326 -1.850", "H 1.661 -2.425 -1.335", "H 1.819 1.848 -1.353", "H 1.232 1.090 -0.124", "H 0.204 -0.466 -1.490", "H 0.022 -2.316 0.168"], "the products' complex": ["O -0.303 0.650 -0.472", "Si 1.277 0.439 -0.603", "O 1.734 -1.145 -0.590", "O 1.987 1.224 0.680", "N 0.460 -2.538 1.455", "Si 0.725 -1.798 3.007", "O -1.719 1.218 -2.626", "N -1.226 2.013 1.552", "O -2.005 -1.316 0.159", "O 0.437 0.756 -4.232", "O 1.939 1.091 -1.964", "H 0.714 -3.524 1.374", "H 1.333 -1.690 0.145", "H 2.940 1.102 0.799", "H -0.479 -2.398 1.060", "H 2.180 -1.805 3.294", "H 0.031 -2.471 4.140", "H 0.232 -0.404 2.923", "H -1.937 2.161 -2.601", "H -1.199 1.042 -1.784", "H -0.923 1.563 2.422", "H -0.832 1.459 0.692", "H -2.251 2.028 1.528", "H -2.312 -1.709 -0.670", "H -1.356 -0.609 -0.116", "H 0.389 -0.159 -4.548", "H -0.416 0.911 -3.751", "H -0.881 2.979 1.543", "H 1.463 0.929 -2.816"]}, "run_times": ["search by a learned potential (OrbMol-v2) plus a model of solvation (29 atoms): 1,056 s on 32 vCPUs (Intel Xeon).", "convergence of saddles, with the descents to their ends, by B3LYP-D4 in C-PCM water, in PySCF, 10 runs (29 atoms): 281 to 1,661 s each on 8 vCPUs (AMD EPYC).", "relaxation of the lowest candidates by B3LYP-D4 in C-PCM water, in PySCF, 5 runs (29 atoms): 368 to 937 s each on 8 vCPUs (AMD EPYC, Intel Xeon).", "vibrations by B3LYP-D4 in C-PCM water, in PySCF, 9 runs (29 atoms): 843 to 1,452 s each on 16 vCPUs (AMD EPYC, Intel Xeon).", "def2-TZVPD single points in PySCF, in four functionals in SMD water, and in ωB97M-V also in C-PCM and a vacuum, 20 runs (3 to 29 atoms): 18 to 1,142 s each on 4 vCPUs (AMD EPYC, Intel Xeon).", "search by a learned potential (OrbMol-v2) plus a model of solvation, 2 runs (13 to 16 atoms): 157 to 433 s each on 16 vCPUs (AMD EPYC).", "relaxation of the lowest candidates by B3LYP-D4 in C-PCM water, in PySCF, 5 runs (3 to 16 atoms): 17 to 172 s each on 4 vCPUs (AMD EPYC).", "vibrations by B3LYP-D4 in C-PCM water, in PySCF, 5 runs (3 to 16 atoms): 7 to 272 s each on 4 vCPUs (AMD EPYC).", "search by a learned potential (OrbMol-v2) plus a model of solvation, 3 runs (3 to 9 atoms): 10 to 208 s each on 4 vCPUs (AMD EPYC)."]}